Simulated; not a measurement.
{"formula": "Ca2AgIn7", "space_group": "P-4m2", "property": "electric field gradients and quadrupole couplings", "method": {"name": "r²SCAN", "program": "dft", "known_error": "In our tests on 74 crystals, 83 quadrupole couplings of various elements lay typically 10% from the measured ones, and within 25% four times in five, though small ones can be far off."}, "notes": ["The gradients are for atoms at rest. Vzz is the tensor's principal value of largest size. A coupling is the size of eQVzz/h, for the isotope's tabulated quadrupole moment Q (Stone, IAEA, INDC(NDS)-0833, 2021). A site's number counts its element's sites in the structure's order.", "Spin–orbit coupling is left out, which can move the gradients at and beside In. In our tests it moved some heavy elements' by next to nothing, and Bi's in Bi₂Se₃ by over half."], "caution": "Some of these results are doubtful; see the notes after them.", "structure": {"cell": {"a": 4.626, "c": 12.499}, "sites": [["Ca", "2g", 0, 0.5, 0.2305], ["Ag", "1a", 0, 0, 0], ["In", "1b", 0.5, 0.5, 0], ["In", "1c", 0.5, 0.5, 0.5], ["In", "1d", 0, 0, 0.5], ["In", "2g", 0, 0.5, 0.6456], ["In", "2g", 0, 0.5, 0.8661]], "relaxed_in": "r²SCAN", "starting_structure": "a guess, made by putting other elements into another crystal's structure, and relaxing or resizing it with learned potentials"}, "values": {"sites": {"Ca": {"Vzz_1e21_V_per_m2": 1.01, "asymmetry": 0.7, "isotope": "43Ca", "quadrupole_coupling_size_MHz": 0.998, "highest_NQR_line_MHz": 0.203}, "Ag": {"Vzz_1e21_V_per_m2": -4.24, "asymmetry": 0.0}, "In1": {"Vzz_1e21_V_per_m2": -6.05, "asymmetry": 0.0, "Vzz_axis": "along c", "isotope": "115In", "quadrupole_coupling_size_MHz": 113, "highest_NQR_line_MHz": 18.8}, "In2": {"Vzz_1e21_V_per_m2": -6.0, "asymmetry": 0.0, "Vzz_axis": "along c", "isotope": "115In", "quadrupole_coupling_size_MHz": 112, "highest_NQR_line_MHz": 18.7}, "In3": {"Vzz_1e21_V_per_m2": -6.51, "asymmetry": 0.0, "Vzz_axis": "along c", "isotope": "115In", "quadrupole_coupling_size_MHz": 121, "highest_NQR_line_MHz": 20.2}, "In4": {"Vzz_1e21_V_per_m2": -5.57, "asymmetry": 0.18, "Vzz_axis": "along c (towards a neighbouring In)", "isotope": "115In", "quadrupole_coupling_size_MHz": 104, "highest_NQR_line_MHz": 17.3}, "In5": {"Vzz_1e21_V_per_m2": -0.52, "asymmetry": 0.32, "Vzz_axis": "at right angles to c", "isotope": "115In", "quadrupole_coupling_size_MHz": 9.66, "highest_NQR_line_MHz": 1.6}}}, "ground_state": {"method": "r²SCAN", "program": "dft", "energy_above_hull_meV_per_atom": 64, "magnetic_order": "none"}, "notes_on_the_results": {"notes": ["At In5, a coarser mesh of k-points changes the gradient by 20%.", "By Löwdin's projections, In1's p orbital along the axis of Vzz holds 0.81 electrons, and the two across it 0.74 each on average; In2's p orbital along the axis of Vzz holds 0.76 electrons, and the two across it 0.61 each on average; In3's p orbital along the axis of Vzz holds 0.76 electrons, and the two across it 0.61 each on average. These counts move charge from anions to cations, so they compare only between sites with like neighbours, and to about 0.03 electron. In our tests an imbalance of under 0.2 electron followed the gradient poorly.", "At Ca and Ag, a coarser mesh of k-points may change the gradient by up to a quarter, or by 0.04 × 10²¹ V/m² where it is small."]}, "run_times": {"this_property": ["r²SCAN single point with electric field gradients, 2 runs (10 atoms): 24 s (726 k-points) and 56 s (1,568 k-points) on 16 vCPUs (Intel Xeon).", "r²SCAN single point (10 atoms, 324 k-points): 62 s on 4 vCPUs (Intel Xeon).", "Together these used 25 vCPU-minutes."]}}